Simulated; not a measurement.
{"series": "on hydroxylated anatase TiO₂(001), with 4.7 terminal OH per nm²: first TiL₄ binds at O–H and loses L as HL; then the grafted group loses L as HL to another O–H; and in this step the grafted group loses L as HL to another O–H", "what_changes": "the ligand L", "about": "These values are gathered from the members' own records, and the series may have further members that aren't given here. A pair of members is compared in the methods that have both. The methods disagree on it if two put it in opposite orders, each by more than any stated margin, and it's otherwise too close to tell if one is within that margin. Signs are counted likewise. A percentage is null where the mean size is within the margin. Agreement between methods doesn't show that they're right.", "quantities": [{"quantity": "the barrier from the lowest earlier minimum on the surface to the saddle, in eV", "methods_and_checks": ["Plane-wave PAW DFT on slabs in the DFT code, with no zero-point terms. A learned potential proposed the structures, r²SCAN+rVV10 converged them, and any other method is a single point on those. This sort of step missed our check against measurements. Against 4 measured apparent activation energies, of silanes with silica's OH and of water with Al–CH₃, with zero-point terms added, r²SCAN+rVV10 was off by 0.27 eV on average (31% of their mean size), and too low in 2. On the same structures the error was 0.26 eV (30%) in HSE06-D3(BJ), 0.28 eV (33%) in rev-vdW-DF2, 0.48 eV (56%) in RPBE. Of 5 differences over 0.3 eV between those cases, r²SCAN+rVV10 had the right sign in 3, and was off by 0.45 eV (55%) on average. One reference was measured in supercritical CO₂, and one is our slope through two measured rates. No barrier of a metal precursor, or on a nitride, was checked. As a rough test of energies, one molecule's ligand exchanges in r²SCAN+rVV10 released this share of a whole cycle's measured heat, which includes the film's condensation: 72% for Al₂O₃. RPBE has no dispersion term, so can put a state that dispersion binds, as it does a large adsorbed molecule, far too high. The methods' agreement is therefore also counted without it."], "members": [{"member": "Cl", "note": "Its own record lists a doubt. Its step draws two distant sites together, and its energies may be far lower at a closer pair.", "r²SCAN+rVV10": 1.04, "HSE06-D3(BJ)": 1.22, "rev-vdW-DF2": 1.04, "RPBE": 1.28, "ωB97M-V": 1.24}, {"member": "NMe₂", "note": "Its value was withheld."}, {"member": "OiPr", "note": "Its own record lists a doubt. Its step draws two distant sites together, and its energies may be far lower at a closer pair.", "r²SCAN+rVV10": 0.42, "HSE06-D3(BJ)": 0.55, "rev-vdW-DF2": 0.45, "RPBE": 0.81, "ωB97M-V": 0.52}], "agreement": {"margin": 0.03, "all methods but RPBE": {"on_each_member's_sign": {"agree": 2, "disagree": 0}, "on_each_pair's_order": {"agree": 1, "disagree": 0}}, "all methods": {"on_each_member's_sign": {"agree": 2, "disagree": 0}, "on_each_pair's_order": {"agree": 1, "disagree": 0}}, "HSE06-D3(BJ) against r²SCAN+rVV10": {"on_each_member's_sign": {"agree": 2, "disagree": 0}, "on_each_pair's_order": {"agree": 1, "disagree": 0}, "mean_difference": 0.155, "mean_absolute_difference_as_percent_of_the_mean_size": 21.2, "mean_absolute_difference_in_changes_between_members_as_percent_of_their_mean_size": 8.1}, "rev-vdW-DF2 against r²SCAN+rVV10": {"on_each_member's_sign": {"agree": 2, "disagree": 0}, "on_each_pair's_order": {"agree": 1, "disagree": 0}, "mean_difference": 0.015, "mean_absolute_difference_as_percent_of_the_mean_size": 2.1, "mean_absolute_difference_in_changes_between_members_as_percent_of_their_mean_size": 4.8}, "ωB97M-V against r²SCAN+rVV10": {"on_each_member's_sign": {"agree": 2, "disagree": 0}, "on_each_pair's_order": {"agree": 1, "disagree": 0}, "mean_difference": 0.15, "mean_absolute_difference_as_percent_of_the_mean_size": 20.5, "mean_absolute_difference_in_changes_between_members_as_percent_of_their_mean_size": 16.1}, "RPBE against r²SCAN+rVV10": {"on_each_member's_sign": {"agree": 2, "disagree": 0}, "on_each_pair's_order": {"agree": 1, "disagree": 0}, "mean_difference": 0.315, "mean_absolute_difference_as_percent_of_the_mean_size": 43.2, "mean_absolute_difference_in_changes_between_members_as_percent_of_their_mean_size": 24.2}}}, {"quantity": "the largest rise on the whole way from the reactants to the products, any desorption included, in eV", "methods_and_checks": ["Plane-wave PAW DFT on slabs in the DFT code, with no zero-point terms. A learned potential proposed the structures, r²SCAN+rVV10 converged them, and any other method is a single point on those. This sort of step missed our check against measurements. Against 4 measured apparent activation energies, of silanes with silica's OH and of water with Al–CH₃, with zero-point terms added, r²SCAN+rVV10 was off by 0.27 eV on average (31% of their mean size), and too low in 2. On the same structures the error was 0.26 eV (30%) in HSE06-D3(BJ), 0.28 eV (33%) in rev-vdW-DF2, 0.48 eV (56%) in RPBE. Of 5 differences over 0.3 eV between those cases, r²SCAN+rVV10 had the right sign in 3, and was off by 0.45 eV (55%) on average. One reference was measured in supercritical CO₂, and one is our slope through two measured rates. No barrier of a metal precursor, or on a nitride, was checked. As a rough test of energies, one molecule's ligand exchanges in r²SCAN+rVV10 released this share of a whole cycle's measured heat, which includes the film's condensation: 72% for Al₂O₃. RPBE has no dispersion term, so can put a state that dispersion binds, as it does a large adsorbed molecule, far too high. The methods' agreement is therefore also counted without it."], "members": [{"member": "Cl", "note": "Its own record lists a doubt. Its step draws two distant sites together, and its energies may be far lower at a closer pair.", "r²SCAN+rVV10": 1.04, "HSE06-D3(BJ)": 1.22, "rev-vdW-DF2": 1.04, "RPBE": 1.28, "ωB97M-V": 1.24}, {"member": "NMe₂", "note": "Other bonds changed too, so its value isn't this step's."}, {"member": "OiPr", "note": "Its own record lists a doubt. Its step draws two distant sites together, and its energies may be far lower at a closer pair.", "r²SCAN+rVV10": 1.06, "HSE06-D3(BJ)": 1.17, "rev-vdW-DF2": 1.05, "RPBE": 0.81, "ωB97M-V": 1.02}], "agreement": {"margin": 0.03, "all methods but RPBE": {"on_each_member's_sign": {"agree": 2, "disagree": 0}, "on_each_pair's_order": {"agree": 0, "disagree": 0, "too_close_to_tell": 1}}, "all methods": {"on_each_member's_sign": {"agree": 2, "disagree": 0}, "on_each_pair's_order": {"agree": 0, "disagree": 0, "too_close_to_tell": 1}}, "HSE06-D3(BJ) against r²SCAN+rVV10": {"on_each_member's_sign": {"agree": 2, "disagree": 0}, "on_each_pair's_order": {"agree": 0, "disagree": 0, "too_close_to_tell": 1}, "mean_difference": 0.145, "mean_absolute_difference_as_percent_of_the_mean_size": 13.8, "mean_absolute_difference_in_changes_between_members_as_percent_of_their_mean_size": null}, "rev-vdW-DF2 against r²SCAN+rVV10": {"on_each_member's_sign": {"agree": 2, "disagree": 0}, "on_each_pair's_order": {"agree": 0, "disagree": 0, "too_close_to_tell": 1}, "mean_difference": -0.005, "mean_absolute_difference_as_percent_of_the_mean_size": 0.5, "mean_absolute_difference_in_changes_between_members_as_percent_of_their_mean_size": null}, "ωB97M-V against r²SCAN+rVV10": {"on_each_member's_sign": {"agree": 2, "disagree": 0}, "on_each_pair's_order": {"agree": 0, "disagree": 0, "too_close_to_tell": 1}, "mean_difference": 0.08, "mean_absolute_difference_as_percent_of_the_mean_size": 11.4, "mean_absolute_difference_in_changes_between_members_as_percent_of_their_mean_size": null}, "RPBE against r²SCAN+rVV10": {"on_each_member's_sign": {"agree": 2, "disagree": 0}, "on_each_pair's_order": {"agree": 0, "disagree": 0, "too_close_to_tell": 1}, "mean_difference": -0.005, "mean_absolute_difference_as_percent_of_the_mean_size": 23.3, "mean_absolute_difference_in_changes_between_members_as_percent_of_their_mean_size": null}}}, {"quantity": "the reaction energy, in eV", "methods_and_checks": ["Plane-wave PAW DFT on slabs in the DFT code, with no zero-point terms. A learned potential proposed the structures, r²SCAN+rVV10 converged them, and any other method is a single point on those. This sort of step missed our check against measurements. Against 4 measured apparent activation energies, of silanes with silica's OH and of water with Al–CH₃, with zero-point terms added, r²SCAN+rVV10 was off by 0.27 eV on average (31% of their mean size), and too low in 2. On the same structures the error was 0.26 eV (30%) in HSE06-D3(BJ), 0.28 eV (33%) in rev-vdW-DF2, 0.48 eV (56%) in RPBE. Of 5 differences over 0.3 eV between those cases, r²SCAN+rVV10 had the right sign in 3, and was off by 0.45 eV (55%) on average. One reference was measured in supercritical CO₂, and one is our slope through two measured rates. No barrier of a metal precursor, or on a nitride, was checked. As a rough test of energies, one molecule's ligand exchanges in r²SCAN+rVV10 released this share of a whole cycle's measured heat, which includes the film's condensation: 72% for Al₂O₃. RPBE has no dispersion term, so can put a state that dispersion binds, as it does a large adsorbed molecule, far too high. The methods' agreement is therefore also counted without it."], "members": [{"member": "Cl", "note": "Its own record lists a doubt. Its step draws two distant sites together, and its energies may be far lower at a closer pair.", "r²SCAN+rVV10": 1.06, "HSE06-D3(BJ)": 1.22, "rev-vdW-DF2": 1.01, "RPBE": 0.92, "ωB97M-V": 1.06}, {"member": "NMe₂", "note": "Its own record lists a doubt. A ligand on its prepared surface had taken a further hydrogen.", "r²SCAN+rVV10": 0.62, "HSE06-D3(BJ)": 0.76, "rev-vdW-DF2": 0.67, "RPBE": 0.22, "ωB97M-V": 0.62}, {"member": "OiPr", "note": "Its own record lists a doubt. Its step draws two distant sites together, and its energies may be far lower at a closer pair.", "r²SCAN+rVV10": 0.97, "HSE06-D3(BJ)": 1.09, "rev-vdW-DF2": 0.97, "RPBE": 0.56, "ωB97M-V": 0.95}], "agreement": {"margin": 0.03, "all methods but RPBE": {"on_each_member's_sign": {"agree": 3, "disagree": 0}, "on_each_pair's_order": {"agree": 3, "disagree": 0}}, "all methods": {"on_each_member's_sign": {"agree": 3, "disagree": 0}, "on_each_pair's_order": {"agree": 3, "disagree": 0}}, "HSE06-D3(BJ) against r²SCAN+rVV10": {"on_each_member's_sign": {"agree": 3, "disagree": 0}, "on_each_pair's_order": {"agree": 3, "disagree": 0}, "mean_difference": 0.14, "mean_absolute_difference_as_percent_of_the_mean_size": 15.8, "mean_absolute_difference_in_changes_between_members_as_percent_of_their_mean_size": 9.1}, "rev-vdW-DF2 against r²SCAN+rVV10": {"on_each_member's_sign": {"agree": 3, "disagree": 0}, "on_each_pair's_order": {"agree": 3, "disagree": 0}, "mean_difference": 0.0, "mean_absolute_difference_as_percent_of_the_mean_size": 3.8, "mean_absolute_difference_in_changes_between_members_as_percent_of_their_mean_size": 22.7}, "ωB97M-V against r²SCAN+rVV10": {"on_each_member's_sign": {"agree": 3, "disagree": 0}, "on_each_pair's_order": {"agree": 3, "disagree": 0}, "mean_difference": -0.00667, "mean_absolute_difference_as_percent_of_the_mean_size": 0.8, "mean_absolute_difference_in_changes_between_members_as_percent_of_their_mean_size": 4.5}, "RPBE against r²SCAN+rVV10": {"on_each_member's_sign": {"agree": 3, "disagree": 0}, "on_each_pair's_order": {"agree": 3, "disagree": 0}, "mean_difference": -0.317, "mean_absolute_difference_as_percent_of_the_mean_size": 35.8, "mean_absolute_difference_in_changes_between_members_as_percent_of_their_mean_size": 61.4}}}]}